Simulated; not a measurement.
{"formula": "Co2(PO4)F", "space_group": "C2/c", "property": "altermagnetism and spin splitting", "method": {"name": "r²SCAN+U (U = 2.3 eV on Co)", "program": "dft", "known_error": "Its classing of a given order agreed with a second analysis for all 137 antiferromagnets in our tests, and r²SCAN overstated the largest splitting by 40% in the one metal that we set against photoemission (Yang et al., arXiv:2405.12575)."}, "notes": ["These values belong to the calculated collinear order, which may well not be the real one, and another order would have others.", "The remaining notes are on the crystal's structure and ground state.", "In our tests on oxides, the gap in r²SCAN with a U missed measured ones by 0.5 eV on average, and was about as often too wide as too narrow.", "r²SCAN+U can choose the wrong magnetic order, or give one to a crystal that really has none."], "structure": {"cell": {"a": 13.042, "b": 6.408, "c": 9.776, "beta": 119.23}, "sites": [["Co", "8f", 0.0577, 0.2204, 0.0039], ["Co", "8f", 0.1547, 0.3987, 0.356], ["P", "8f", 0.1759, 0.0979, 0.8085], ["O", "8f", 0.0802, 0.0406, 0.6414], ["O", "8f", 0.1321, 0.2857, 0.8649], ["O", "8f", 0.1952, 0.0847, 0.421], ["O", "8f", 0.2109, 0.3449, 0.1941], ["F", "8f", 0.0094, 0.3937, 0.3874]], "relaxed_in": "r²SCAN+U (U = 2.3 eV on Co)", "starting_structure": "a calculated one from the Materials Project"}, "values": {"is_altermagnet": true, "largest_spin_moment_within_a_sphere_μB": 2.63, "wave_type": "d", "mean_splitting_in_the_top_1_eV_of_filled_states_eV": 0.025, "mean_splitting_in_the_bottom_1_eV_of_empty_states_eV": 0.009, "largest_splitting_in_those_filled_states_eV": 0.181, "is_clearly_below_other_sorts_of_order": false, "best_other_order_less_best_altermagnet_meV_per_magnetic_atom": -0.5}, "ground_state": {"method": "r²SCAN+U", "program": "dft", "energy_above_hull_meV_per_atom": 0, "magnetic_order": "antiferromagnetic"}, "notes_on_the_results": {"notes": ["In the calculated order, spins are parallel out to 3.30 Å, and opposed in all of the Co1–Co2 pairs at 3.38 Å and in all of the Co2–Co2 pairs at 3.52 Å. An element's sites are numbered as they come in the structure. The real crystal's pattern can be another.", "It is an altermagnet, of d-wave type. No translation or inversion takes one spin's atoms to the other's, but a twofold rotation does. So the two spins' bands are split, with a sign that changes across two surfaces through Γ. Of the orders that were searched, the best that isn't an altermagnet lies within 0.5 meV per Co of it, which is too close to rank. An order that alternates from cell to cell is no altermagnet. For each of the 5 distinct ways to double the cell, the one that is most like this order was also run, with no atom moved from this order's own relaxed structure. The lowest of those, which alternates across the (100) planes, lies within 0.5 meV per Co of it, which is too close to rank. The energy that is given for the best other order counts the lowest of the doubled cells too.", "The splittings leave out spin–orbit coupling, and are between each band and the same band of the other spin at its k-point. A mean splitting is over a mesh of 251 k-points that is skewed to keep off the planes where symmetry allows no splitting. The largest splitting found in the top 1 eV of the filled states is 0.18 eV, between −0.86 and −0.67 eV from the valence top, at a point near k = (0.08, 0.25, 0.25). Bands are paired in order of energy, which understates a splitting where they cross. Here k is in the reciprocal axes of the conventional cell."]}, "run_times": {"this_property": ["r²SCAN+U single point with band energies (32 atoms, 120 k-points, bands at 125 k-points, spin-polarised): 83 s on 16 vCPUs (AMD EPYC).", "r²SCAN+U single point, 6 runs (spin-polarised): from 60 s to 6.3 min (both of those: 64 atoms, 48 k-points) on 16 vCPUs (AMD EPYC), summing to 18 min.", "Together these used 5.1 vCPU-hours."]}}